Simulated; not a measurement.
{"formula": "Hf2Cu3", "space_group": "I4/mmm", "property": "orbital make-up of the electronic states", "method": {"name": "r²SCAN, with Löwdin's projections of the states", "program": "our DFT code", "known_error": "In our tests on 61 crystals, our DFT code and VASP agreed within 0.05 eV on a centre and 1 point on a share nine times in ten, but another choice of orbitals often changes a share by 10 to 60% of itself, and typically moves a centre by 0.1 eV, or by 0.3 for an early metal's d and 0.7 for a metal's p."}, "notes": ["Our DFT code projects the states on free atoms' orbitals, made orthogonal by Löwdin's method, and our own script averages over energy, so counts and shares are approximate.", "A shell's centre is the mean energy of the middle 80% of its filled states, over all its element's atoms, and its marks are the means around their 10% and 90% points. Its count includes its share of the bonds, so a formally empty shell has one too.", "Energies are from the Fermi level, and states are counted down to −12 eV, or −17 for Hf 5d. A shell may have gaps between its marks, so its centre is a mean and needn't be a level. Weight in a distant band can pull a mark far out, and the centre too.", "Densities of states are of both spins, and are converged to about 5%, except beside narrow peaks and in dips. Those at the Fermi level are averaged over about 0.1 eV, so beside a steep edge they take in its tail.", "The rest of the states lies in shells that aren't named, such as most elements' outer s, or in no orbital, as between the atoms. Most metals' empty p shells aren't projected on, so their neighbours' counts and shares take in part of that weight.", "These states are calculated without spin–orbit coupling, which would split Hf 5d."], "caution": "The crystal's structure or ground state is in some doubt; see the notes after the results.", "values": {"filled_shells": {"Hf 5d": {"electrons_per_atom": 3.3, "centre_eV": -2.34, "lower_mark_eV": -5.0, "upper_mark_eV": -0.2}, "Cu 3d": {"electrons_per_atom": 9.6, "centre_eV": -3.49, "lower_mark_eV": -4.5, "upper_mark_eV": -2.6}}, "states_at_the_fermi_level_per_eV_per_atom": 0.49, "mean_states_per_eV_per_atom_in_ranges_from_the_fermi_level": {"−1.5 to 0 eV": 0.59, "−0.3 to 0 eV": 0.81, "0 to 0.3 eV": 0.38, "0 to 1.5 eV": 0.55}, "shares_at_the_fermi_level_percent": {"Hf 5d": 70, "Cu 3d": 12, "the rest": 18}, "states_at_the_fermi_level_per_eV_per_atom_of_its_element": {"Hf 5d": 0.85, "Cu 3d": 0.097}}, "structure": {"cell": {"a": 3.217, "c": 15.054}, "sites": [["Hf", "4e", 0, 0, 0.393], ["Cu", "2a", 0, 0, 0], ["Cu", "4e", 0, 0, 0.2099]], "relaxed_in": "r²SCAN", "starting_structure": "a calculated one from the Alexandria database"}, "ground_state": {"method": "r²SCAN", "program": "our DFT code", "energy_above_hull_meV_per_atom": 67, "magnetic_order": "antiferromagnetic", "kind_of_order_is_decided_in_this_method": false}, "notes_on_the_results": {"notes": ["Within 1.5 eV of the Fermi level the density of states, per eV and atom and averaged over about 0.1 eV, is highest (0.94) at +1.40 eV. Within 1.5 eV of the Fermi level it is lowest (0.35) at +0.65 eV.", "The remaining notes are on the crystal's structure and ground state.", "Another structure of this formula, one built by analogy with a form of Ti₂Cu₃, in space group P4/nmm, lies 23 meV per atom below the crystal.", "The magnetic order is undecided, since the lowest states are too close to rank with confidence. DFT often gives a metal weak moments that the real one lacks, so this one's may not be real."]}, "run_times": {"this_property": ["Our DFT code, r²SCAN single point with density of states (10 atoms, 363 k-points, 2,000-point k-mesh for the density of states, spin-polarised): 48 s on 16 vCPUs (Intel Xeon)."]}}